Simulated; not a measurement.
{"formula": "Ag2CdSiS4", "space_group": "Pmn2_1", "property": "point defect", "of": {"defect": "interstitial H"}, "method": {"name": "r²SCAN supercell at one k-point, searched from several starting structures in PBEsol, corrected for its size, and set against HSE06's band edges", "program": "VASP 6.6.1, with our DFT code for the band edges and the permittivity, and pydefect 0.10.1 for the correction", "known_error": "Hydrogen's levels were 0.07 eV from measured ones on average in eight semiconductors; formation energies were 0.5 eV off for Schottky and Frenkel pairs, nearly all in halides, and a like calculation of neutral oxygen vacancies was 0.8 eV off."}, "notes": ["Charges from +1 to −1 were calculated, in a supercell of 48 atoms whose images lie 9.7 Å apart. There, at one mean-value k-point, away from Γ, VASP relaxed twelve defect structures with PBEsol, and then, with r²SCAN, the best at each charge that the defect held. A relaxation stops, often at its first step in the second functional, once it is predicted to gain under 4 meV more in the first or 8 meV in the second, and that gain is counted. One that runs out of steps may have up to 50 meV left. The size correction (after Kumagai and Oba) uses a static permittivity of 8.1 to 9.3 by axis.", "H₂ is taken as no richer than at 1000 K and 1 bar, and all else is at 0 K. Steam and hydrogen's other gaseous compounds are counted only as solids at 0 K, so in a crystal that hydrogen reduces easily the true formation energy is higher.", "Only its likeliest places were calculated, so a lower one may have been missed. Only the nearest neighbours are listed, so longer bonds may be left out.", "The remaining notes are on the crystal's structure and ground state.", "r²SCAN puts Cu's and Ag's filled d levels too high, so such a compound's gap is typically 0.6 to 1.1 eV too narrow, and can close."], "values": {"host_band_gap_eV": 2.2, "stable_charges": [1, -1], "transition_levels": [{"charges": "+1/-1", "above_valence_band_eV": 1.52, "below_conduction_band_eV": 0.68}], "formation_energy_with_fermi_level_at_valence_band_top_eV": {"+1": 0.38, "-1": 3.42}, "formation_energy_with_fermi_level_in_mid_gap_eV": 1.48, "growth_for_these_energies": {"favours_the_defect": "most", "chemical_potentials_from_elements_at_0_K_eV": {"H": -0.71}, "in_equilibrium_with": ["H₂ gas at 1000 K and 1 bar"]}}, "structure": {"cell": {"a": 7.649, "b": 7.043, "c": 6.607}, "sites": [["Ag", "4b", 0.2397, 0.1732, 0], ["Cd", "2a", 0, 0.3631, 0.4813], ["Si", "2a", 0, 0.6766, 0.9833], ["S", "2a", 0, 0.3945, 0.8677], ["S", "2a", 0, 0.6814, 0.3056], ["S", "4b", 0.2263, 0.828, 0.8799]], "relaxed_in": "r²SCAN", "starting_structure": "a calculated one from the Materials Cloud three-dimensional crystals database, as copied in the data set Massive Atomic Diversity"}, "ground_state": {"method": "r²SCAN", "program": "our DFT code", "energy_above_hull_meV_per_atom": 0, "magnetic_order": "none"}, "notes_on_the_results": {"notes": ["Aligned by the mean electrostatic potential, HSE06's valence-band top lies 0.50 eV below r²SCAN's, and its conduction-band bottom 0.20 eV above r²SCAN's, whose gap is 1.51 eV with the supercell's settings. Unless it is said below, a deep level stays put while those edges move, so its depth changes by that edge's shift.", "The level (+1/−1) takes more than one electron at once (negative U), and there the charge 0 lies 0.65 eV higher by a hydrogen-like estimate.", "At a charge of +1, it has 1 S at 1.35 Å, and one Ag atom has moved 0.9 Å away from it. At a charge of −1, it has 1 Si at 1.50 Å."]}, "run_times": {"this_property": ["Our DFT code, r²SCAN single point (16 atoms, 36 k-points): 16 s on 4 vCPUs (AMD EPYC).", "Our DFT code, HSE06 single point (16 atoms, 36 k-points): 73 s on 16 vCPUs (AMD EPYC).", "Our DFT code, r²SCAN single point with band energies (16 atoms, 54 k-points, bands at 4 k-points): 20 s on 4 vCPUs (AMD EPYC).", "Our DFT code, r²SCAN DFPT Γ-point phonons, permittivity and Born charges with their ground state (16 atoms, 48 k-points, further k-points of its own for the field's response): 98 s on 16 vCPUs (AMD EPYC).", "pydefect, finite-size charge corrections, 15 runs: 2 to 3 s each on 4 vCPUs, summing to 32 s.", "Its runs, timed or not, include those on the perfect crystal, and any on an element, but not those behind its hull of competing phases."]}}